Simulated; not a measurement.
{"film": "amorphous InGaZnO₄ of low density (5.24 g/cm³)", "defect": "one N in place of an O", "series": "N atoms in place of O in amorphous InGaZnO₄ of low density (5.24 g/cm³), from site to site", "method": "Plane-wave PAW DFT in our DFT code, at the one k-point (¼, ¼, ¼) and at the film's own fixed lattice. r²SCAN found the structures, with the middle of a smooth cutoff at 330 eV in the searches and then at 540 eV. HSE06, DD-PBE0 and HISS are single points at those structures, at 510 eV. DD-PBE0 has 1/ε∞ = 0.307 of exact exchange, by the film's calculated ε∞, and HISS is a double range-separated hybrid. An even number of electrons was relaxed without spin, and then tested for a lower magnetic state in r²SCAN, but not in the hybrids. \"HSE06, relaxed\" is no single point, but has each structure converged again in HSE06. At each charge DFT relaxed starting structures about the site. Where a first round of those gave a form of the wanted sort, with an even number of electrons, a learned potential proposed more. The lowest form of that sort was taken, which needn't be the lowest in the cell. Where hops were searched, it then settled, step by step, into any lower minimum that it reaches with its charge kept, either over less than 0.2 eV or, if that minimum is no hop away, by a way no higher than its lowest hop. The film wasn't annealed about it. At −1 it's the ion N³⁻ at the chosen O's site, or within 2.5 Å of it. At 0 that N has one hole, and at +1 it's bonded to a neighbouring O, wherever the two then lie. A lone N with two holes, or one that is bonded to several O, wasn't searched. A single hole counts as trapped if two atoms have at least 0.45 of its spin in r²SCAN, by Hirshfeld's moments. r²SCAN tends to spread a hole, and to distort the film too little about it. It may find none where a hybrid would, and the hybrids' single points may bind one too weakly. That, or a missed form, would make the correlation energy U too low. A formation energy has the Fermi level at the same method's conduction edge, counts N from ½N₂ and O from ½O₂ at rest, and has Kumagai and Oba's correction for a charge's images. A level (q/q′) is the Fermi level at which those charges' lowest forms tie. Unless they say otherwise, levels are counted from the same method's conduction edge in the perfect cell, with its atoms at rest, so a positive one is in the band. The valence edge is that cell's highest filled level, and a level under it means that the holes would rather be in the band. Two charges' forms may lie at different places, and what is calculated from both then includes the energy of that move. The edges are from a 2×2×2 mesh through Γ. Electrons that spread over more than a quarter of the atoms are the band's, and give no value. Atoms' charges and spins, lengths and harmonic wavenumbers are r²SCAN's, the last with all but the defect's own atoms held. A free energy adds the ideal gases, those atoms' modes and an O₂'s spin states, less the chosen O's three modes for each O of the film that those atoms include or replace, and no other change in the film's vibrations or edges. To see whether the glass itself had relaxed, each of r²SCAN's forms was undone and relaxed, which can miss a gain. A form one hop away wasn't, and may include one. It's the end of a hop that was recorded, and others may end lower. In, Ga and Zn count as bonded to O, F or N within 2.65, 2.35 and 2.5 Å, and to Cl within 0.35 more. Two anions are bonded within 2.1 Å, or 2.3 with Cl. A metal's count of O leaves out an added O₂. Its bond to O is broken or made if it passes that length by 0.15 Å on both sides. Coordinates are in Å from the middle of the defect's anions, or from the O that has most of a lone hole, as are a form's distances to the chosen site and to other forms. The film's change leaves out any atom that is added or taken out, with its bonds.", "film's_making": "The film is modelled by 8 cubic, periodic and stoichiometric cells of 168 atoms, with no surface and no hydrogen of their own. A learned potential cooled each from a melt, at 10 K/ps from 1,900 to 700 K, in a swollen box that it then released, which left it less dense, with wider voids. r²SCAN relaxed the cells to zero pressure, though a cube keeps a shear stress of about 1 GPa, and aged them: it put a vacancy (neutral, and +2) or a proton at each O, or a hydride beside each metal atom, relaxed, undid that and relaxed again, and kept any form that was over 0.04 eV lower with no O–O or metal–metal bond. A wider search can still find lower ones. A sputtered or ALD film isn't made so, and its structure may differ.", "known_errors": "At 30 sites of ten such defects in three compositions, r²SCAN's search was repeated with up to twice the starts and other random shakes. Of their 55 forms, 51 kept their energy within 0.05 eV. The other four differed by 0.3 to 0.5 eV (20 to 35% of r²SCAN's mean gap), two each way, so a search can miss a lower form. In cells four times as large, relaxed again in r²SCAN at the lower cutoff and with no new search, 55 formation energies moved by 0.13 eV, and 39 levels by 0.12 (root mean squares; both about 9% of that gap). Those of charged added O, of two holes and of two trapped electrons moved by up to 0.5. At the same structures, 16 r²SCAN levels differed in VASP by 0.04 eV, and 47 formation energies by 0.08 (root mean squares; 3 and 6% of that gap). From each method's conduction edge, 27 two-electron levels of added O, and of N, F or Cl in an O's place, lay on average 0.60 eV higher in r²SCAN than in the RPA with G₀W₀'s edge, and 0.42 higher in HSE06 (20 and 14% of G₀W₀'s gap). DD-PBE0's and HISS's differed from the RPA's by 2 and 4% of it (root mean squares).", "lab_check": "No energy or level of this defect in an amorphous film was compared with a measurement, so those and their trends with composition are unchecked. In crystals, the enthalpies of making Zn₃N₂, GaN and InN from their metals' oxides and N₂, with O₂ given off, were compared with measured ones, at 298 K and with r²SCAN's harmonic modes. HSE06's were 8% too low (0.39 eV for each N; a root mean square), which misses our bar of 0.2 eV, DD-PBE0's 8%, r²SCAN's 6% and HISS's 3%. HSE06's changes between metals were off by 22% of the measured changes, within our bar of 50%. In crystalline ZnO, the (0/−1) level's depth under the conduction edge was compared with a measured optical threshold. HSE06's was 45% too shallow (0.95 eV), which misses our bar of 0.3 eV, r²SCAN's 72%, DD-PBE0's 30% and HISS's 27%, though a threshold can overstate a level's depth. There HSE06 puts most of the neutral form's hole on N, as is observed. The level's change between oxides is unchecked. HSE06's gap of amorphous InGaZnO₄ is 21% under measured ones, and DD-PBE0's and HISS's are 8 to 9% over.", "cell": {"atoms": "In24 Ga24 Zn24 O96", "side_Å": 13.43, "film's_density_g/cm³": 5.24}, "site": "cell 7, site 142 (Ga2Zn2), an O that was chosen at random, apart from its cell's others", "that_O_in_the_perfect_film": {"its_metals_(and_how_many_O_each_has)": "Ga at 1.86 Å (4 O), Ga at 1.90 Å (4 O), Zn at 2.03 Å (4 O), Zn at 2.27 Å (4 O)", "Bader_charge_e": -1.33, "electron's_potential_energy_over_the_mean_at_O_eV": -0.65, "atoms_within_3.5_Å_of_it_xyz": "O 0.00 0.00 0.00; Ga 0.49 -1.02 1.47; Ga 1.27 0.97 -1.04; Zn -1.80 -0.39 -0.85; Zn -0.78 2.04 0.63; O 0.47 2.60 -0.67; O 0.49 0.15 2.87; O -2.55 1.41 0.08; O 2.96 0.52 -0.50; O 1.94 -2.07 1.13; O -0.76 -2.32 1.89; O 1.23 0.49 -2.82; O -1.94 0.64 -2.48; O -2.72 -1.96 -0.47"}, "cell's_gap_eV": {"r²SCAN": 1.35, "HSE06": 2.48, "DD-PBE0": 3.72, "HISS": 3.36, "HSE06, relaxed": 2.5}, "calculated_static_permittivity_in_the_correction": 10.0, "charges": [{"charge": "+1", "starting_structures": "42, of which 3 shared their charge with a band, or had no bond to hold it", "it_is": "N bonded to an O", "bonds": ["O–N at 1.534 Å"], "its_anions": [{"atom": "O", "its_metals_(and_how_many_O_each_has)": "Ga at 1.83 Å (4 O), Zn at 2.30 Å (5 O)", "Bader_charge_e": -0.9}, {"atom": "N", "its_metals_(and_how_many_O_each_has)": "Ga at 1.87 Å (3 O), Zn at 2.00 Å (3 O), Zn at 2.03 Å (3 O)", "Bader_charge_e": -0.92}], "from_the_chosen_site_Å": 0.89, "film's_change": {"furthest_move": "O by 1.69 Å", "move_over_0.5_Å": "3 O, 1 Ga and 3 Zn", "bonds_broken": "2 In–O and 4 Zn–O", "bonds_made": "1 In–O, 1 Ga–O and 3 Zn–O"}, "atoms_within_3.5_Å_xyz": "O 0.75 0.09 -0.14; N -0.75 -0.09 0.14; Ga -0.36 -1.17 1.61; Ga 0.76 1.43 -1.37; Zn -1.50 1.74 0.61; Zn -2.27 -0.48 -1.11; O -0.38 2.67 -0.69; Zn 2.25 -1.65 -0.14; O 1.14 -2.20 1.32; O 0.26 0.46 -2.89; O -0.40 -0.01 3.02; O 1.99 -1.90 -2.04", "its_own_atoms'_wavenumbers_cm⁻¹": [784, 714, 597, 455, 299, 222], "highest_filled_Kohn–Sham_level,_where_it's_over_the_valence_edge_and_lies_at_the_defect,_from_the_conduction_edge_eV": {"r²SCAN": -0.99, "HSE06": -2.0, "DD-PBE0": -3.22, "HISS": -2.85, "HSE06, relaxed": -1.92}, "formation_energy_eV": {"r²SCAN": 6.02, "HSE06": 6.21, "DD-PBE0": 6.84, "HISS": 6.95, "HSE06, relaxed": 6.25}, "of_which_the_images'_correction_in_r²SCAN_eV": 0.05, "to_add_for_a_free_energy_eV": {"against": "1 bar of N₂ and 0.2 bar of O₂"}}, {"charge": "0", "starting_structures": "8, of which 1 shared their charge with a band, or had no bond to hold it", "its_anions": [{"atom": "N", "its_metals_(and_how_many_O_each_has)": "Ga at 1.89 Å (3 O), Ga at 1.91 Å (3 O), Zn at 1.96 Å (3 O)", "Bader_charge_e": -1.19, "spin": 0.75}], "atoms_with_at_least_0.1_of_the_hole's_spin": [{"atom": "N", "its_metals_(and_how_many_O_each_has)": "Ga at 1.89 Å (3 O), Ga at 1.91 Å (3 O), Zn at 1.96 Å (3 O)", "Bader_charge_e": -1.19, "spin": 0.75, "is_the_defect's_own_atom": true}], "from_the_chosen_site_Å": 0.25, "film's_change": {"furthest_move": "Zn by 0.25 Å"}, "atoms_within_3.5_Å_xyz": "N 0.00 0.00 0.00; Ga 0.44 -0.86 1.63; Ga 1.24 1.15 -0.90; Zn -1.79 -0.24 -0.74; Zn -0.89 2.48 0.75; O 0.43 2.79 -0.51; O 1.93 -1.88 1.33; O -2.56 1.63 0.25; O 0.43 0.33 3.00; O 2.96 0.74 -0.38; O 1.26 0.76 -2.71; O -0.79 -2.18 2.08; O -2.02 0.83 -2.36; O -2.80 -1.75 -0.33; Zn 3.24 -1.24 0.02", "formation_energy_eV": {"r²SCAN": 4.56, "HSE06": 4.67, "DD-PBE0": 4.7, "HISS": 4.76, "HSE06, relaxed": 4.67}}, {"charge": "−1", "starting_structures": "25", "it_is": "a nitride ion", "its_anions": [{"atom": "N", "its_metals_(and_how_many_O_each_has)": "Ga at 1.83 Å (3 O), Ga at 1.88 Å (3 O), Zn at 1.93 Å (3 O), Zn at 2.03 Å (3 O)", "Bader_charge_e": -1.61}], "from_the_chosen_site_Å": 0.08, "film's_change": {"furthest_move": "Zn by 0.71 Å", "move_over_0.5_Å": "2 Zn", "bonds_broken": "2 Zn–O", "bonds_made": "1 Zn–O"}, "atoms_within_3.5_Å_xyz": "N 0.00 0.00 0.00; Ga 0.52 -1.04 1.42; Ga 1.28 0.89 -1.04; Zn -1.62 -0.49 -0.93; Zn -0.73 1.79 0.61; O 0.54 2.58 -0.69; O -2.59 1.49 0.03; O 0.42 -0.04 2.97; O 3.04 0.50 -0.59; O -0.69 -2.43 1.85; O 2.06 -2.04 1.23; O 1.30 0.51 -2.88; O -1.98 0.56 -2.54; O -2.69 -1.99 -0.57", "its_own_atoms'_wavenumbers_cm⁻¹": [784, 640, 431], "highest_filled_Kohn–Sham_level,_where_it's_over_the_valence_edge_and_lies_at_the_defect,_from_the_conduction_edge_eV": {"r²SCAN": -1.02, "HSE06": -2.01, "DD-PBE0": -3.21, "HISS": -2.77, "HSE06, relaxed": -2.1}, "formation_energy_eV": {"r²SCAN": 3.56, "HSE06": 3.33, "DD-PBE0": 2.85, "HISS": 3.13, "HSE06, relaxed": 3.28}, "of_which_the_images'_correction_in_r²SCAN_eV": 0.15, "to_add_for_a_free_energy_eV": {"against": "1 bar of N₂ and 0.2 bar of O₂", "100 °C": -0.04}}], "between_the_charges'_forms_in_r²SCAN_Å": {"+1 and 0": 0.9, "+1 and −1": 0.9, "0 and −1": 0.3}, "levels_from_the_conduction_edge_eV": {"(+1/−1)": {"r²SCAN": -1.23, "HSE06": -1.44, "DD-PBE0": -2.0, "HISS": -1.91, "HSE06, relaxed": -1.48}, "(+1/0)": {"r²SCAN": -1.46, "HSE06": -1.54, "DD-PBE0": -2.15, "HISS": -2.19, "HSE06, relaxed": -1.58}, "(0/−1)": {"r²SCAN": -1.0, "HSE06": -1.34, "DD-PBE0": -1.84, "HISS": -1.63, "HSE06, relaxed": -1.39}}, "those_levels_over_the_valence_edge_eV": {"(+1/−1)": {"r²SCAN": 0.12, "HSE06": 1.04, "DD-PBE0": 1.73, "HISS": 1.45, "HSE06, relaxed": 1.01}, "(+1/0)": {"r²SCAN": -0.11, "HSE06": 0.94, "DD-PBE0": 1.58, "HISS": 1.17, "HSE06, relaxed": 0.91}, "(0/−1)": {"r²SCAN": 0.34, "HSE06": 1.13, "DD-PBE0": 1.88, "HISS": 1.72, "HSE06, relaxed": 1.11}}, "correlation_energy_U,_the_second_electron's_level_less_the_first's_eV": {"r²SCAN": 0.46, "HSE06": 0.2, "DD-PBE0": 0.3, "HISS": 0.55, "HSE06, relaxed": 0.19}, "stablest_of_these_charges_at_the_conduction_edge,_before_any_hop": {"r²SCAN": "−1", "HSE06": "−1", "DD-PBE0": "−1", "HISS": "−1", "HSE06, relaxed": "−1"}, "those_methods_agree_on_it": true, "formation_energy_of_this_site's_bare_vacancy,_before_any_settling_elsewhere,_by_charge_eV": {"+2": {"r²SCAN": 3.56, "HSE06": 3.73, "DD-PBE0": 4.8, "HISS": 4.61, "HSE06, relaxed": 3.81}, "0": {"r²SCAN": 4.25, "HSE06": 4.13, "DD-PBE0": 4.25, "HISS": 4.56, "HSE06, relaxed": 4.13}}, "energy_of_filling_it_from_½N₂,_with_electrons_at_the_conduction_edge_eV": {"from charge 0 to −1": {"r²SCAN": -0.69, "HSE06": -0.8, "DD-PBE0": -1.4, "HISS": -1.43, "HSE06, relaxed": -0.84}, "from charge +2 to −1": {"r²SCAN": -0.01, "HSE06": -0.4, "DD-PBE0": -1.95, "HISS": -1.48, "HSE06, relaxed": -0.53}}, "repeats": [{"method": "r²SCAN in VASP 6.6.1, with its usual PAW potentials (In_d, Ga_d, Zn, O and N), at 600 eV and at the same k-point and structures. Where a filled level lies within 0.5 eV of the conduction edge, the lower of a singlet and a triplet is taken. A charged cell's PBEsol start warns of BRMIX, as it begins from neutral atoms. The gases, the alignment, the gap and the edge are VASP's own, the last two from a run at Γ alone.", "cell's_gap_eV": 1.3, "formation_energy_by_charge_eV": {"+1": 5.94, "−1": 3.52}, "level_(+1/−1)_from_the_conduction_edge_eV": -1.21}], "notes": ["At charge +1, the film doesn't go back once the defect is undone, but in r²SCAN stays 0.39 eV over where it began.", "In r²SCAN the level (+1/0) is under the valence edge, so that charge's holes would rather be in the band."], "note_on_the_runs": "A run of rough relaxations has up to four, with the time of all and the steps of the longest.", "run_times": ["rough r²SCAN relaxations of a search, in our DFT code, 36 runs (168 atoms): 85 to 1,420 s each on 4 vCPUs (AMD EPYC, Intel Xeon).", "relaxations with a learned potential, and not DFT, 2 runs (168 atoms): 7 to 8 s each on one shared H100.", "r²SCAN relaxation and single point, in our DFT code, 5 runs (168 atoms): 387 to 907 s each on 8 vCPUs (AMD EPYC, AMD EPYC 9755, Intel Xeon).", "single points in HSE06, DD-PBE0, HISS, with the search for lower states, in our DFT code, 3 runs (168 atoms): 59 to 97 s each on one H100.", "HSE06 relaxation and single point, in our DFT code, 3 runs (168 atoms): 28 to 58 s each on one H100.", "r²SCAN force constants by finite differences, in our DFT code, 3 runs (168 atoms): 281 to 755 s each on 8 vCPUs (AMD EPYC, AMD EPYC 9755).", "the molecule N₂ in each method, with its modes, in our DFT code (2 atoms): 323 s on 8 vCPUs (Intel Xeon).", "the molecule O₂ in each method, in our DFT code (2 atoms): 46 s on one H200.", "rough r²SCAN relaxations of a search, in our DFT code (168 atoms): 51 s on 8 vCPUs (AMD EPYC).", "r²SCAN relaxation and single point, in our DFT code (168 atoms): 15 s on one H200.", "single points in HSE06, DD-PBE0, HISS, with the search for lower states, in our DFT code (168 atoms): 51 s on one H200.", "HSE06 relaxation and single point, in our DFT code (168 atoms): 26 s on one H200.", "single points in r²SCAN, HSE06, DD-PBE0, HISS, with the search for lower states, in our DFT code (168 atoms): 134 s on one H200.", "single points in HSE06, with the search for lower states, in our DFT code (168 atoms): 38 s on one H200."]}